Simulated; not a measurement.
{"formula": "C10H16Cu3N10Zn", "space_group": "P-1", "property": "refractive index and optical absorption", "method": {"name": "r²SCAN+rVV10 by independent particles, moved to HSE06's gap, without excitons, local fields, phonons or spin–orbit coupling", "program": "dft", "known_error": "We have no test on magnets, and in our tests on 54 other crystals with direct gaps over 1.2 eV, it missed the refractive index measured below the gap by 3% on average."}, "notes": ["The onsets share the error of HSE06's gap. In our tests on 44 magnetic insulators of 3d metals, HSE06 missed the measured gap, mostly an edge of absorption, by 0.7 eV on average, and was usually too wide.", "Coordinates of k are in the reciprocal axes of the conventional cell.", "The remaining notes are on the crystal's structure and ground state.", "Without a U, the gap in r²SCAN+rVV10 of a compound with moments on an open d shell can be several times too narrow.", "r²SCAN+rVV10 can choose the wrong magnetic order, or give one to a crystal that really has none."], "caution": "Some of these results are doubtful; see the notes after them.", "structure": {"cell": {"a": 8.417, "b": 9.877, "c": 10.796, "alpha": 87.14, "beta": 84.4, "gamma": 67.2}, "sites": [["Cu", "1a", 0, 0, 0], ["Cu", "1b", 0, 0, 0.5], ["Cu", "2i", 0.3362, 0.3206, 0.1808], ["Cu", "2i", 0.4578, 0.8427, 0.6655], ["Zn", "2i", 0.2987, 0.4124, 0.7321], ["C", "2i", -0.003, 0.7186, 0.4605], ["C", "2i", 0.0875, 0.6938, 0.9802], ["C", "2i", 0.1002, 0.4214, 0.2423], ["C", "2i", 0.1851, 0.6985, 0.4416], ["C", "2i", 0.2171, 0.7081, 0.0612], ["C", "2i", 0.2213, 0.9397, 0.721], ["C", "2i", 0.3488, 0.3161, 0.0039], ["C", "2i", 0.3952, 0.0983, 0.2323], ["C", "2i", 0.442, 0.2279, 0.494], ["C", "2i", 0.4998, 0.3868, 0.2444], ["N", "2i", 0.048, 0.5181, 0.7321], ["N", "2i", 0.0704, 0.1706, 0.0087], ["N", "2i", 0.0932, 0.156, 0.4555], ["N", "2i", 0.0798, 0.9946, 0.7669], ["N", "2i", 0.1896, 0.842, 0.4013], ["N", "2i", 0.2365, 0.8477, 0.0275], ["N", "2i", 0.3469, 0.0061, 0.2116], ["N", "2i", 0.3388, 0.3232, 0.8967], ["N", "2i", 0.384, 0.286, 0.5888], ["N", "2i", 0.4189, 0.5471, 0.7309], ["H", "2i", -0.0179, 0.6191, 0.4975], ["H", "2i", 0.0619, 0.2531, 0.6277], ["H", "2i", 0.06, 0.596, 0.0053], ["H", "2i", 0.0717, 0.1874, 0.3652], ["H", "2i", 0.1396, 0.6852, 0.8831], ["H", "2i", 0.1444, 0.1591, 0.0808], ["H", "2i", 0.1457, 0.1742, 0.9299], ["H", "2i", 0.1681, 0.7126, 0.1592], ["H", "2i", 0.1528, 0.8696, 0.3132], ["H", "2i", 0.2236, 0.1201, 0.4587], ["H", "2i", 0.2465, 0.6678, 0.5292], ["H", "2i", 0.2566, 0.6122, 0.3744], ["H", "2i", 0.2927, 0.8801, 0.0941], ["H", "2i", 0.31, 0.8423, 0.4017], ["H", "2i", 0.3149, 0.8354, 0.9472], ["H", "2i", 0.3403, 0.6137, 0.0501]], "relaxed_in": "r²SCAN+rVV10", "starting_structure": "a measured one from the Crystallography Open Database"}, "values": {"refractive_index_at_long_wavelengths": 1.7, "electronic_permittivity": 2.88, "refractive_index_at_589_nm": 1.72, "refractive_index_at_589_nm_by_polarisation": {"at 45° from b": 1.67, "along a": 1.75, "at 38° from c": 1.75}, "birefringence_at_long_wavelengths": 0.076, "birefringence_at_589_nm": 0.079, "abbe_number": 36, "onset_of_direct_absorption_at_1_per_μm_eV": 5.19, "onset_above_band_gap_eV": 1.6, "onset_of_direct_absorption_at_10_per_μm_eV": 5.37, "direct_absorption_at_589_nm_per_μm": 0, "efficiency_of_an_ideal_solar_cell_0.5_μm_thick_by_direct_absorption_percent": 0.0}, "ground_state": {"method": "r²SCAN+rVV10", "program": "dft", "energy_above_hull_meV_per_atom": 186, "magnetic_order": "ferromagnetic", "kind_of_order_is_decided_in_this_method": false}, "notes_on_the_results": {"notes": ["Every transition is moved up by 1.88 eV, which makes the least direct gap 3.75 eV, as in HSE06. The band gap in HSE06 is 3.59 eV, and without a phonon or the flip of a spin nothing is absorbed between the two.", "The transition across r²SCAN+rVV10's least direct gap, at a point near k = (0.25, 0.17, −0.15), is forbidden or nearly so: its Kane energy 2|p|²/m is under 0.01 eV. The first transition at that point whose mean Kane energy is 1 eV or more lies 2.29 eV higher.", "Direct absorption that is under 1 per μm, but can still matter in a thick piece, begins at the least direct gap of 3.75 eV.", "Some polarisation reaches 1 per μm at 4.28 eV, and each has done so by 5.18 eV. But they don't all reach it at once until 5.39 eV.", "Up to 11 eV, the mean ε₂, smoothed by 0.1 eV, has peaks of 1.0 at 5.5 eV and 3.4 at 6.7 eV.", "The shift exceeds the gap that it corrects, so the strength of the absorption near the edge is uncertain. Where that absorption is strong, the index is uncertain too, even at long wavelengths. In a magnet one shift for all transitions is crude, and those within an ion's own shell, which colour many such crystals, are missing.", "The remaining notes are on the crystal's structure and ground state.", "Its volume ends 6% smaller than in the measured structure from which it began.", "The magnetic order is undecided, since the lowest states are too close to rank with confidence."]}, "run_times": {"this_property": ["HSE06 single point with band energies (80 atoms, 12 k-points, bands at 7 k-points, spin-polarised): 93 s on 32 vCPUs (AMD EPYC).", "r²SCAN+rVV10 single point with independent-particle optics (80 atoms, 64 k-points, 372 bands, k·p interpolation between the k-points, spin-polarised): 4.0 min on 16 vCPUs (AMD EPYC).", "r²SCAN+rVV10 single point with independent-particle optics (80 atoms, 64 k-points, 1 k-point for the optics, 104 empty bands, spin-polarised): 5.6 min on 16 vCPUs (AMD EPYC).", "Together these used 3.4 vCPU-hours."]}}